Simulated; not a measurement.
{"material": "amorphous SiO₂/largely crystalline HfO₂ with an oxide layer of 50% Ac and 50% Zr", "family": "dipole layers between amorphous silica and largely crystalline hafnia", "design": {"dopant": "Zr", "codopant": "Ac", "share": 50}, "added_cations_1e14_per_cm2": {"Ac": 3.63, "Zr": 3.63}, "method": "Learned potentials made this structure. NEP89 quenched the two films, and PET-MAD relaxed them, and then, with every mass set to 25 u, melted the middle of the stack at 5000 K, held it at 3200 K for 4.5 ps, cooled it to 1400 K in 9 ps and then to 100 K, and relaxed it. r²SCAN at 500 eV (PAW, Γ point, dipole correction) then relaxed it for up to 12 steps, towards 0.12 eV/Å. Atoms tagged 0 stayed where the potentials put them, and those tagged 2 moved as one body. The undoped stacks' and crystalline oxides' values were calculated beforehand in the DFT code, with the same PAW files. A threshold shift is the vacuum step of a blank, which is the same stack with a layer of HfO₂, less this stack's.", "check_against_measurements": "This method missed its check: for six elements, differences between mean shifts were 0.32 V off, where 0.25 was allowed and predicting no change gives 0.44. That supports a large change's direction, and not its size. The other quantities are unchecked. No measured shift was compared for Ac. No measured shift was compared for Zr.", "limits": "There is no silicon channel, gate metal or fixed charge, and the layer was put at the interface by hand. The potentials have no explicit long-range electrostatics. PET-MAD's energies favour large dipoles more than r²SCAN's do, so it probably exaggerates differences between layers. The slab's free faces can set its gap. The melt's height is fixed by an assumed volume for each oxide, which the added thickness mostly repeats.", "note": "This is one small glass. Its step scatters from glass to glass by 0.6 to 1.2 V, depending on the layer, so only the mean of many is a prediction. A state's shares are as the DFT code divides it among the atoms, and another division would give other shares.", "zero_of_the_shifts": "The blank only adds HfO₂ to HfO₂, which should shift nothing, yet its vacuum step lies 0.26 ± 0.05 V from that of the stack with no layer, for an unknown cause. So the zero of these shifts is unsure by about that much, and those from the blank were mostly more negative than the measured ones.", "threshold_shift_of_all_cells_V": {"mean": -0.488, "standard_error": 0.071, "cells": 126, "mean_from_the_stack_with_no_layer": -0.225}, "r2SCAN": {"vacuum_step_hafnia_less_silica_eV": -1.002, "slab_gap_eV": 4.367, "highest_filled_state_shares": {"O": 0.95, "Si": 0.0, "Hf": 0.05, "Zr": 0.0, "Ac": 0.0}, "lowest_empty_state_shares": {"O": 0.36, "Si": 0.02, "Hf": 0.07, "Zr": 0.54, "Ac": 0.02}, "threshold_shift_V": -0.853, "largest_force_left_eV_per_angstrom": 0.094, "dopants": {"Ac": {"effective_coordination_number": 5.71, "oxygen_bond_angstrom": 2.519, "share_of_its_oxygens_on_Si": 0.46, "share_of_its_oxygens_on_Hf": 0.54}, "Zr": {"effective_coordination_number": 5.41, "oxygen_bond_angstrom": 2.083, "share_of_its_oxygens_on_Si": 0.68, "share_of_its_oxygens_on_Hf": 0.32}}, "Si_O_Si_bridges": 38, "oxygens_on_one_Si": 20, "O_O_bonds": 0}, "structure_from_the_learned_potentials": {"cell_angstrom": [10.5, 10.5, 30.0], "elements": "O O O O O O O O O O Si O O Si O Si O Si Si Si O O Si O Si Si O O O O O O O O O Si Si Si Si O O O O Si Si Si Si O O O O O O Si O Si Si Si O Si Si O O O Si O O O O O O O Hf O O Hf O O O Hf Hf O Hf O Hf Hf Hf Hf O Hf O O Hf O O O Hf Hf Hf O O O O O O O O O O O O Hf Hf O Hf Hf O O O Hf O O Hf O O O O O Hf O O O O O O Hf O O Hf O O O O Hf O Zr O O O Zr Ac O Zr Ac Ac O O O O O O Ac Zr O O O", "tags": "0000001010011001100101110011100000010111111100110101001010111010101111111112112222111122112121221122222111122212112212111111212121221221221122221111111111111111111111", "positions_angstrom": [[5.554, 1.892, 6.464], [6.562, 4.452, 5.955], [10.26, 9.547, 7.901], [0.335, 1.472, 9.02], [4.855, 10.169, 7.828], [3.696, 0.195, 5.487], [1.711, 3.854, 12.766], [0.95, 10.071, 5.574], [0.111, 8.516, 12.705], [6.982, 8.707, 7.929], [5.445, 3.518, 6.758], [0.653, 10.397, 14.548], [2.972, 2.209, 14.512], [2.313, 3.588, 6.391], [0.058, 5.784, 8.166], [3.582, 7.672, 9.955], [10.418, 5.89, 12.608], [0.138, 5.9, 6.552], [1.889, 1.726, 8.623], [5.664, 7.747, 14.667], [4.656, 7.613, 8.733], [2.245, 6.96, 9.382], [0.102, 6.031, 17.441], [8.044, 3.759, 9.805], [2.177, 0.62, 5.947], [10.296, 10.442, 9.229], [7.85, 1.72, 11.389], [3.386, 9.263, 10.269], [9.846, 3.464, 11.661], [8.821, 9.131, 5.87], [3.919, 3.954, 6.3], [5.776, 3.847, 8.348], [0.394, 7.495, 6.202], [2.238, 0.575, 7.556], [6.264, 9.827, 5.688], [2.44, 3.676, 14.226], [7.304, 8.705, 6.315], [2.318, 10.364, 10.716], [0.809, 6.223, 9.54], [9.508, 5.702, 16.334], [8.897, 10.31, 10.037], [6.25, 5.52, 10.366], [1.486, 4.263, 15.421], [0.516, 4.539, 11.92], [7.601, 5.665, 6.398], [6.919, 4.729, 9.152], [8.602, 0.32, 11.55], [4.486, 7.476, 15.691], [7.612, 5.646, 8.02], [1.153, 4.926, 10.476], [9.173, 5.46, 5.951], [7.641, 9.912, 12.515], [2.057, 3.175, 7.939], [10.387, 9.056, 6.358], [0.923, 9.779, 10.166], [5.102, 0.3, 6.344], [7.671, 3.363, 14.048], [5.566, 8.991, 8.694], [10.307, 7.185, 10.368], [0.61, 10.054, 12.988], [8.311, 3.246, 11.287], [7.103, 7.134, 5.861], [9.224, 3.633, 14.342], [1.957, 2.213, 5.525], [9.868, 7.285, 11.931], [1.336, 4.87, 6.041], [6.042, 9.203, 10.246], [7.347, 3.878, 12.508], [7.448, 1.764, 14.358], [8.259, 7.41, 11.955], [2.675, 1.316, 10.017], [4.246, 7.099, 11.322], [1.359, 2.965, 19.168], [8.123, 1.74, 20.822], [4.814, 6.971, 20.9], [1.299, 7.24, 22.98], [3.05, 4.26, 18.768], [8.43, 2.812, 17.055], [8.299, 5.874, 24.456], [10.049, 4.575, 24.085], [4.802, 1.991, 22.983], [4.802, 5.871, 24.452], [10.065, 5.877, 20.486], [4.772, 4.523, 20.6], [10.036, 0.268, 20.315], [6.508, 2.379, 16.419], [6.547, 9.824, 24.082], [6.552, 4.578, 24.083], [10.078, 6.96, 18.686], [6.536, 0.292, 20.314], [6.548, 8.351, 22.69], [6.263, 6.889, 18.759], [1.298, 1.989, 22.985], [8.314, 9.775, 20.182], [1.298, 8.68, 24.506], [8.297, 0.622, 24.46], [4.8, 8.265, 19.341], [1.553, 8.522, 18.495], [10.047, 9.825, 24.083], [3.05, 3.1, 22.699], [10.05, 3.101, 22.697], [8.296, 8.68, 24.502], [4.803, 3.431, 24.51], [5.918, 6.668, 13.45], [1.304, 9.698, 20.268], [3.313, 9.566, 18.709], [3.179, 7.014, 18.85], [4.796, 0.622, 24.455], [10.049, 8.351, 22.693], [3.049, 8.352, 22.693], [4.801, 1.736, 20.746], [8.299, 7.239, 22.978], [4.775, 3.074, 19.174], [1.328, 6.982, 20.827], [4.798, 7.239, 22.979], [3.05, 4.575, 24.085], [1.408, 1.725, 20.838], [1.3, 5.87, 24.454], [1.415, 6.839, 17.018], [6.591, 5.653, 20.324], [4.718, 2.987, 17.02], [6.51, 1.681, 18.653], [2.988, 5.647, 20.404], [3.001, 1.705, 18.796], [8.3, 3.432, 24.51], [10.041, 1.924, 19.105], [10.046, 5.822, 22.498], [8.585, 4.51, 20.202], [8.299, 1.988, 22.985], [8.602, 10.203, 16.034], [1.299, 3.429, 24.513], [3.042, 0.573, 22.499], [4.799, 9.695, 20.795], [3.049, 5.824, 22.499], [10.045, 0.573, 22.5], [3.063, 0.344, 20.392], [4.799, 8.679, 24.506], [6.546, 0.573, 22.499], [8.182, 2.888, 19.14], [8.285, 6.917, 20.851], [1.296, 0.62, 24.457], [6.551, 5.823, 22.496], [6.552, 3.102, 22.696], [3.048, 9.826, 24.084], [1.698, 9.548, 16.783], [0.024, 0.148, 16.451], [0.326, 4.491, 18.036], [3.665, 4.753, 14.232], [0.762, 1.986, 16.74], [7.15, 10.218, 14.62], [3.371, 0.776, 16.302], [6.515, 4.163, 18.838], [6.425, 8.189, 11.888], [8.015, 8.395, 17.863], [4.856, 4.956, 12.153], [6.587, 3.954, 15.091], [5.78, 0.561, 15.88], [9.996, 0.543, 12.328], [6.169, 9.577, 18.645], [2.08, 10.398, 12.329], [10.209, 9.703, 18.308], [3.535, 5.534, 16.578], [10.117, 3.687, 16.086], [7.013, 8.24, 15.46], [1.192, 4.459, 20.513], [5.546, 9.093, 13.657]]}, "structure_after_r2SCAN": {"cell_angstrom": [10.5, 10.5, 30.0], "elements": "O O O O O O O O O O Si O O Si O Si O Si Si Si O O Si O Si Si O O O O O O O O O Si Si Si Si O O O O Si Si Si Si O O O O O O Si O Si Si Si O Si Si O O O Si O O O O O O O Hf O O Hf O O O Hf Hf O Hf O Hf Hf Hf Hf O Hf O O Hf O O O Hf Hf Hf O O O O O O O O O O O O Hf Hf O Hf Hf O O O Hf O O Hf O O O O O Hf O O O O O O Hf O O Hf O O O O Hf O Zr O O O Zr Ac O Zr Ac Ac O O O O O O Ac Zr O O O", "tags": "0000001010011001100101110011100000010111111100110101001010111010101111111112112222111122112121221122222111122212112212111111212121221221221122221111111111111111111111", "positions_angstrom": [[5.554, 1.892, 6.464], [6.562, 4.452, 5.955], [10.26, 9.547, 7.901], [0.335, 1.472, 9.02], [4.855, 10.169, 7.828], [3.696, 0.195, 5.487], [1.653, 3.762, 12.69], [0.95, 10.071, 5.574], [0.078, 8.45, 12.712], [6.982, 8.707, 7.929], [5.445, 3.518, 6.758], [0.571, 10.331, 14.56], [2.819, 2.05, 14.421], [2.313, 3.588, 6.391], [0.058, 5.784, 8.166], [3.59, 7.648, 9.968], [10.372, 5.81, 12.577], [0.138, 5.9, 6.552], [1.889, 1.726, 8.623], [5.633, 7.578, 14.605], [4.656, 7.613, 8.733], [2.266, 6.891, 9.413], [0.008, 5.896, 17.418], [8.008, 3.708, 9.783], [2.177, 0.62, 5.947], [10.296, 10.442, 9.229], [7.783, 1.634, 11.322], [3.363, 9.23, 10.305], [9.78, 3.372, 11.642], [8.821, 9.131, 5.87], [3.919, 3.954, 6.3], [5.776, 3.847, 8.348], [0.394, 7.495, 6.202], [2.238, 0.575, 7.556], [6.264, 9.827, 5.688], [2.347, 3.539, 14.162], [7.304, 8.705, 6.315], [2.298, 10.342, 10.732], [0.806, 6.193, 9.548], [9.402, 5.561, 16.318], [8.89, 10.262, 10.011], [6.282, 5.54, 10.371], [1.379, 4.121, 15.35], [0.445, 4.456, 11.88], [7.601, 5.665, 6.398], [6.919, 4.729, 9.152], [8.535, 0.234, 11.524], [4.449, 7.286, 15.614], [7.612, 5.646, 8.02], [1.07, 4.85, 10.432], [9.173, 5.46, 5.951], [7.576, 9.812, 12.466], [2.057, 3.175, 7.939], [10.387, 9.056, 6.358], [0.919, 9.766, 10.147], [5.102, 0.3, 6.344], [7.579, 3.233, 14.016], [5.566, 8.991, 8.694], [10.322, 7.169, 10.37], [0.543, 9.998, 12.997], [8.248, 3.159, 11.258], [7.103, 7.134, 5.861], [9.135, 3.477, 14.315], [1.957, 2.213, 5.525], [9.845, 7.225, 11.925], [1.336, 4.87, 6.041], [6.028, 9.194, 10.24], [7.268, 3.768, 12.475], [7.339, 1.634, 14.274], [8.242, 7.333, 11.918], [2.67, 1.3, 10.022], [4.282, 7.064, 11.311], [1.246, 2.785, 19.126], [8.007, 1.571, 20.808], [4.691, 6.79, 20.886], [1.178, 7.044, 22.962], [2.938, 4.087, 18.762], [8.332, 2.67, 17.032], [8.177, 5.679, 24.438], [9.928, 4.38, 24.067], [4.68, 1.795, 22.965], [4.68, 5.676, 24.434], [9.949, 5.705, 20.468], [4.655, 4.344, 20.58], [9.91, 0.095, 20.284], [6.404, 2.245, 16.387], [6.426, 9.628, 24.064], [6.43, 4.383, 24.065], [9.981, 6.808, 18.674], [6.414, 0.116, 20.289], [6.426, 8.156, 22.672], [6.136, 6.712, 18.746], [1.177, 1.794, 22.966], [8.19, 9.609, 20.184], [1.176, 8.484, 24.487], [8.176, 0.426, 24.442], [4.68, 8.097, 19.335], [1.43, 8.377, 18.463], [9.926, 9.63, 24.065], [2.929, 2.905, 22.681], [9.928, 2.906, 22.679], [8.175, 8.485, 24.484], [4.681, 3.236, 24.492], [5.931, 6.51, 13.402], [1.181, 9.53, 20.251], [3.197, 9.395, 18.7], [3.049, 6.847, 18.84], [4.674, 0.426, 24.437], [9.928, 8.155, 22.675], [2.928, 8.157, 22.675], [4.682, 1.558, 20.732], [8.177, 7.044, 22.96], [4.658, 2.899, 19.157], [1.208, 6.797, 20.826], [4.677, 7.044, 22.96], [2.929, 4.38, 24.067], [1.296, 1.554, 20.815], [1.178, 5.675, 24.436], [1.298, 6.727, 16.973], [6.475, 5.483, 20.293], [4.619, 2.838, 16.997], [6.401, 1.519, 18.637], [2.864, 5.469, 20.377], [2.894, 1.534, 18.773], [8.178, 3.237, 24.492], [9.922, 1.753, 19.083], [9.925, 5.627, 22.48], [8.487, 4.343, 20.143], [8.178, 1.793, 22.967], [8.477, 10.117, 16.006], [1.177, 3.233, 24.495], [2.92, 0.378, 22.481], [4.678, 9.515, 20.796], [2.928, 5.629, 22.481], [9.923, 0.377, 22.482], [2.944, 0.169, 20.366], [4.677, 8.484, 24.488], [6.425, 0.378, 22.481], [8.068, 2.709, 19.115], [8.164, 6.732, 20.84], [1.175, 0.425, 24.439], [6.429, 5.628, 22.477], [6.43, 2.906, 22.678], [2.926, 9.631, 24.065], [1.553, 9.436, 16.787], [-0.11, 0.044, 16.461], [0.266, 4.359, 17.988], [3.602, 4.577, 14.195], [0.666, 1.872, 16.766], [7.046, 10.093, 14.568], [3.241, 0.656, 16.246], [6.403, 3.99, 18.832], [6.381, 8.034, 11.819], [7.905, 8.216, 17.82], [4.812, 4.823, 12.125], [6.504, 3.822, 15.068], [5.676, 0.449, 15.818], [9.92, 0.468, 12.323], [6.048, 9.409, 18.641], [2.01, 10.361, 12.335], [10.067, 9.554, 18.298], [3.422, 5.384, 16.542], [10.025, 3.56, 16.056], [6.961, 8.104, 15.41], [1.061, 4.281, 20.481], [5.498, 8.926, 13.599]]}, "run_times": ["melt and quench of 2 cells with the learned potential PET-MAD, 64 runs (166 atoms): 3,029 to 5,940 s each on 4 vCPUs (AMD EPYC, Intel Xeon).", "r²SCAN relaxation, 128 runs (166 atoms): 300 to 3,095 s each on 16 vCPUs (AMD EPYC, Intel Xeon).", "HSE06 single point, 4 runs (166 atoms): 790 to 1,558 s each on 16 vCPUs (AMD EPYC, Intel Xeon)."]}